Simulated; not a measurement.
{"fragment": "Ru(cyclo[CH2CHCHCHCHCH])", "formula": "RuC6H7", "covered_by": "Si*, 14 in the cell, or 14.4 a nm²", "face": "CsCl-type RuSi(110)", "about": "Part of a network of reactions for the thermal atomic layer deposition of RuSi on itself. The slab was cut from the crystal at rev-vdW-DF2's lattice (a = 2.931 Å), and is 6.3 Å thick, with its lowest 50% of atoms held and Ru and Si outermost. In rev-vdW-DF2 it had the lowest surface energy of 8 endings of 5 low-index faces that aren't polar, each in its smallest cell, at chemical potentials midway between those of the film's equilibria with its two neighbouring solids. In rev-vdW-DF2's tests of this slab with Cl, CO and an adatom, a finer k-mesh than the energies' moved an energy of adsorption by up to 0.03 eV (1.5%), a wider cell (where the site was the same) by 0.02 eV (1.1%), and more held layers by 0.04 eV (2.2%), where the percentages are of those energies' mean size. The film is taken to be this form of the crystal, though it may grow in another, or be amorphous.", "method": "Plane-wave PAW DFT in our DFT code. rev-vdW-DF2 made the structures and vibrations, from starts that learned potentials proposed, and r²SCAN+rVV10, optB88-vdW and RPBE are single points on those structures. optB88-vdW is close kin to rev-vdW-DF2, so their agreement shows little. RPBE has no dispersion, so it binds large fragments too weakly, to the slab and to each other. A star marks what is adsorbed. Energies are electronic, with no zero-point energy unless they say so. PET-MAD ran with D3 dispersion. The slab is Ru32Si32, with its lowest 32 atoms held, in a cell of 0.97 nm² by 27.5 Å, with a dipole correction. Its k-mesh is 2×2 shifted for structures and 3×3 for energies, which are extrapolated from a Gaussian smearing of 0.2 eV. Each energy had a search for lower electronic states. rev-vdW-DF2's also tested for a magnet, and the other methods have spin only where it found one. In a bond or a structure the slab's atoms are marked (s) and the layer's (l), and z is from the slab's highest atom under the layer alone. Atoms count as bonded within 1.22 times the sum of their covalent radii plus 0.1 Å, and hollows of different stacking aren't told apart. Wavenumbers are with the slab held still, so by the reduced mass the stretch of a bond to one of its atoms is too low, by up to about half where that atom is much the lighter. The layer is held still too, so the stretch of a heavy atom's bond to one of its light atoms can be several times too low. The layer serves as the surface. Its atoms stay near their places in the lowest arrangement found in which all touch the slab, and none of the slab's moves by over about 1.8 Å. Each energy is taken against that layer alone. Whatever the equation names is added to the whole layer. Whether such a layer would form, or last at a process's temperature, isn't tested here.", "the_layer_alone_in_rev-vdW-DF2": {"copies_by_their_bonds": {"Si to 1 Ru and 1 Si": 10, "Si to 2 Ru and 1 Si": 4}, "contacts_of_bonding_length_between_copies": {"Si–Si": 22}}, "known_errors": ["Against 9 binding energies of H, O and small molecules on Ru, Rh and Ir, derived from measurements, the mean absolute error was 0.33 eV (29% of the mean size) in rev-vdW-DF2, 0.49 (43%) in r²SCAN+rVV10, 0.33 (29%) in optB88-vdW and 0.29 (25%) in RPBE. In rev-vdW-DF2, all of them were too strong. RPBE's error is mostly that of NH₃ and two alkanes, which it binds too weakly or not at all. In rev-vdW-DF2, 7 differences between them of over 0.2 eV (0.61 on average) were 25% off, and 100% had the right sign. So rev-vdW-DF2 missed our pass mark (0.2 eV and 25%, with differences under 50% off and 85% right in sign). Trends between faces are barely tested. No measured case had a halogen, a precursor or a large ligand, or was on Mo or a compound.", "In all 26 whole reactions that were checked against tabulated enthalpies (of metal halides, carbonyls and RuO₄), all four methods put the way from the gaseous precursor to the film too far uphill, by a mean 1.6 to 1.9 eV a molecule (47% to 57% of the mean size). Their spread doesn't show this error, and how it's shared among the steps is unknown.", "That check is of clean faces. Among spectators only two values were checked, water's binding among O on Ru and CO's barrier to burning among O on Rh (with 0.44 of a layer, against the measured 0.5), and the mean absolute error was 0.18 eV (20% of the mean size) in rev-vdW-DF2, 0.33 (37%) in r²SCAN+rVV10, 0.18 (21%) in optB88-vdW and 0.27 (30%) in RPBE. These are too few for a pass.", "A lower arrangement may exist. A fragment that is no step's reactant has seldom had such a start.", "Of 161 random states and tops on covered faces, a search twice as long from another seed found one lower by over 0.1 eV for 29 (18%), by 1.12 eV at most, and only a higher one for 25. It found one for 1 of the 2 that had none.", "In 14 random cases with no spin in the narrower cells, VASP's r²SCAN+rVV10 gave the saddles' heights over their two ends within 0.008 eV of this program's on average (1.0% of their mean size), and 0.04 eV at worst."], "search": "The learned potential PET-MAD relaxed 112 starts, and then 96 changes to the lowest. Another learned potential relaxed the lowest again, with more starts. DFT relaxed 5 of the proposed structures.", "reaction": "Ru(solid) + 6 CH4(g) → Ru(cyclo[CH2CHCHCHCHCH])* + 8.5 H2(g)", "its_energy_eV": {"covered": {"rev-vdW-DF2": 5.16, "r²SCAN+rVV10": 5.79, "optB88-vdW": 5.1, "RPBE": 6.65, "range": "1.55 eV, 27% of their mean size (0.69 eV without RPBE)", "signs": "agree"}, "clean": {"rev-vdW-DF2": 6.16, "r²SCAN+rVV10": 6.79, "optB88-vdW": 6.12, "RPBE": 7.66}}, "rise_from_the_clean_face_eV": {"rev-vdW-DF2": -1.0, "r²SCAN+rVV10": -1.01, "optB88-vdW": -1.02, "RPBE": -1.02, "range": "0.02 eV, 2% of their mean size (0.02 eV without RPBE)", "signs": "agree"}, "in_rev-vdW-DF2": {"bonded": "Ru to 4 Si", "bonded_on_the_clean_face": "Ru to 2 Ru and 2 Si", "bonds_to_the_slab_Å": {"Ru1–Si(l)": [2.38, 2.4, 2.41, 2.45]}, "own_bonds_Å": {"Ru1–C2": 2.25, "Ru1–C4": 2.25, "C2–C4": 1.43, "Ru1–C6": 2.29, "C4–C6": 1.41, "C6–C8": 1.51, "Ru1–C11": 2.27, "C8–C11": 1.51, "Ru1–C13": 2.23, "C2–C13": 1.43, "C11–C13": 1.41}, "bader_charge_e": -0.37, "bader_charges_e": {"Ru1": -0.2, "C2": -0.1, "C4": -0.09, "C6": -0.1, "C8": 0.09, "C11": -0.1, "C13": -0.09}, "work_function_eV": {"the_layer_alone": 4.31, "with_it": 3.64}, "wavenumbers_cm-1": "58 63 69 152 165 170 271 288 305 349 444 540 559 582 756 816 829 871 895 907 939 948 982 1030 1073 1116 1127 1168 1280 1303 1379 1409 1428 1434 1478 2839 2977 3061 3062 3073 3076 3101", "structure_Å": "Ru1 0.00 0.00 3.65; C2 -1.17 -0.22 5.56; H3 -2.22 -0.51 5.61; C4 -0.14 -1.21 5.54; H5 -0.41 -2.27 5.49; C6 1.20 -0.80 5.43; H7 1.97 -1.56 5.29; C8 1.59 0.58 5.91; H9 1.62 0.67 7.02; H10 2.60 0.84 5.54; C11 0.56 1.49 5.27; H12 0.82 2.52 5.02; C13 -0.81 1.15 5.38; H14 -1.59 1.90 5.21; Si(l) -1.85 -0.51 2.19; Si(l) 0.15 -2.05 2.32; Si(l) -0.53 1.50 1.88; Si(l) 2.00 0.42 2.39"}, "run_times": ["a search for a fragment's layers with the learned potential PET-MAD (84 atoms): 1,604 s on 16 vCPUs (AMD EPYC).", "anneals by molecular dynamics, and relaxations with a learned potential, and not DFT (78 atoms): 102 s on one shared H100.", "relaxations with a learned potential, and not DFT, 2 runs (78 to 92 atoms): 2 to 21 s each on one shared H100.", "rev-vdW-DF2 relaxation of a slab in our DFT code, 10 runs (78 to 92 atoms): 42 to 376 s each on 16 vCPUs (AMD EPYC, Intel Xeon).", "rev-vdW-DF2 single point on a slab in our DFT code, with a search for lower electronic states, 4 runs (78 to 92 atoms): 35 to 354 s each on 16 vCPUs (AMD EPYC, Intel Xeon).", "a search for a fragment's poses with the learned potential PET-MAD (92 atoms): 727 s on 16 vCPUs (Intel Xeon).", "r²SCAN+rVV10 single point on a slab in our DFT code, with a search for lower electronic states, 2 runs (78 to 92 atoms): 134 to 226 s each on 16 vCPUs (Intel Xeon).", "optB88-vdW single point on a slab in our DFT code, with a search for lower electronic states, 2 runs (78 to 92 atoms): 30 to 40 s each on 16 vCPUs (AMD EPYC).", "RPBE single point on a slab in our DFT code, with a search for lower electronic states, 2 runs (78 to 92 atoms): 29 to 72 s each on 16 vCPUs (AMD EPYC, Intel Xeon).", "rev-vdW-DF2 force constants of an adsorbate by finite differences in our DFT code, 3 runs (92 atoms): 412 to 1,084 s each on 16 vCPUs (AMD EPYC, Intel Xeon)."]}